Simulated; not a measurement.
{"formula": "CuHg2GaS4", "space_group": "I-4", "property": "point defect", "of": {"defect": "Hg vacancy", "site": ["Hg", "2c", 0, 0.5, 0.25]}, "method": {"name": "HSE06 supercell at one k-point, with the atoms held where r²SCAN left them after a search in PBEsol, and corrected for its size", "program": "VASP 6.6.1, with our DFT code for the band gap and the permittivities, and pydefect 0.10.1 for the correction", "known_error": "This sort of defect wasn't checked systematically, but donors' levels deeper than 0.1 eV were 0.3 eV from measured ones on average, and anion vacancies' 0.5 eV."}, "notes": ["Only the nearest neighbours are listed, so longer bonds may be left out.", "The remaining notes are on the crystal's structure and ground state.", "r²SCAN puts Cu's and Ag's filled d levels too high, so such a compound's gap is typically 0.6 to 1.1 eV too narrow, and can close."], "caution": "Some of these results are doubtful; see the notes after them.", "values": {"host_band_gap_eV": 0.98, "further_charges_may_be_stable": true}, "structure": {"cell": {"a": 5.661, "c": 10.972}, "sites": [["Cu", "2a", 0, 0, 0], ["Hg", "2b", 0, 0, 0.5], ["Hg", "2c", 0, 0.5, 0.25], ["Ga", "2d", 0, 0.5, 0.75], ["S", "8g", 0.2075, 0.2506, 0.8758]], "relaxed_in": "r²SCAN", "starting_structure": "a calculated one from the Alexandria database"}, "ground_state": {"method": "r²SCAN", "program": "our DFT code", "energy_above_hull_meV_per_atom": 17, "magnetic_order": "none"}, "notes_on_the_results": {"notes": ["Charges from +2 to −2 were calculated, in a supercell of 48 atoms whose images lie 10.5 Å apart. There, at one mean-value k-point, away from Γ, VASP relaxed 25 defect structures with PBEsol, and then, with r²SCAN, the best at each charge that the defect held. A relaxation stops, often at its first step in the second functional, once it is predicted to gain under 4 meV more in the first or 8 meV in the second, and that gain is counted. One that runs out of steps may have up to 50 meV left. The size correction (after Kumagai and Oba) uses a static permittivity of 16 to 21 by axis, from our DFT code's perturbation theory with r²SCAN. That functional gives this crystal a direct gap of only 0.18 eV, so the permittivity is a rough one, from a coarse k-mesh that avoids the points of high symmetry. Of two sites it is on the one that is lowest at a charge of −2, by 0.09 eV in PBEsol. Its other charges were started only there, and on another site its levels may differ.", "VASP then ran HSE06 on five of the defect's structures and on the perfect cell, with the atoms held. Those are the states that were stable in r²SCAN or might become so, and the hybrid hasn't tested any other charge. The valence-band top is the perfect cell's highest level, moved by r²SCAN's step from its k-point to the true top, and the gap of 1.0 eV is HSE06's by our DFT code. These values leave out spin–orbit coupling, which narrows the ground state's gap by 0.04 eV.", "A carrier is widely spread in the hybrid. In so small a cell its exchange with itself and the size correction then make its level too deep, so that isn't settled. In our tests such acceptors came out 0.15 to 0.35 eV deeper than measured.", "A charge of +1 or +2 isn't counted, since its last carriers may belong to the host, and stay near the defect only in so small a cell. But it may be a real state of the defect.", "As the Fermi level rises through the gap, the defect's charge seems to go from +2 to +1, then 0, then −1, then −2. (+2/+1) isn't settled, and came out 0.05 eV above the valence-band top and 0.93 eV below the conduction-band bottom. (+1/0) isn't settled, and came out 0.09 eV above the valence-band top and 0.89 eV below the conduction-band bottom. (0/−1) isn't settled, and came out 0.09 eV above the valence-band top and 0.89 eV below the conduction-band bottom. (−1/−2) isn't settled, and came out 0.39 eV above the valence-band top and 0.59 eV below the conduction-band bottom.", "Counting from the valence-band top, the study from r²SCAN's energies, in the same gap, has (0/−1) at 0.13 eV; (−1/−2) at 0.19 eV.", "At a charge of −2, its 4 nearest S (at first 2.58 Å away) move about 0.15 Å inwards. At a charge of −1, with one unpaired electron and 41% of the atoms' spin on four Cu and one S, its 4 nearest S (at first 2.58 Å away) move about 0.15 Å inwards. At a charge of 0, one S atom nearby moves 1.2 Å towards the site, and then has 1 S at 2.12 Å and 1 Ga at 2.41 Å, while one other S atom moves 0.8 Å towards the site. At a charge of +1, with one unpaired electron and 35% of the atoms' spin on one Cu, one S atom nearby moves 1.2 Å towards the site, and then has 1 S at 2.12 Å and 1 Ga at 2.40 Å, while one other S atom moves 0.8 Å towards the site. At a charge of +2, one S atom nearby moves 2.8 Å, into the empty site, and then has 2 S at 2.10 Å.", "At a charge of −1 a carrier has a wide orbital, which in so small a cell gains up to 0.12 eV too much by exchange with itself, so it may be bound that much less.", "At a charge of 0 or above, the vacancy's holes can bond the anions around it in many ways. So further starting structures brought those anions together, or moved one towards the empty site. The most promising new structures, if any, were also relaxed in r²SCAN, and count where it finds them clearly lower. A still lower one isn't ruled out. That near the valence-band top, and at so high a charge, (+2/+1) may not lie in the gap at all, given the error of the correction for the cell's size."]}, "run_times": {"this_property": ["Our DFT code, r²SCAN single point (8 atoms, 4×4×4 k-mesh): 7 s on 4 vCPUs (AMD EPYC).", "Our DFT code, HSE06 single point, 2 runs (8 atoms, 5×5×5 k-mesh): 52 to 75 s each on 16 vCPUs (AMD EPYC).", "Our DFT code, HSE06 single point with band energies (8 atoms, 5×5×5 k-mesh, bands at 3 k-points): 89 s on 16 vCPUs (AMD EPYC).", "Our DFT code, r²SCAN single point with band energies (8 atoms, 5×5×5 k-mesh, bands at 4 k-points): 8 s on 4 vCPUs (AMD EPYC).", "Our DFT code, r²SCAN DFPT permittivity and Born charges with their ground state (8 atoms, 4×4×4 k-mesh): 1.9 min on 16 vCPUs (AMD EPYC).", "Our DFT code, r²SCAN DFPT Γ-point phonons with their ground state (8 atoms, 4×4×4 k-mesh): 7.2 min on 16 vCPUs (AMD EPYC).", "pydefect, finite-size charge corrections, 27 runs: 2 to 3 s each on 4 vCPUs, summing to 62 s.", "Its runs, timed or not, include those on the perfect crystal, and the semilocal search for the defect's structures."]}}